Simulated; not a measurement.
{"material": "amorphous La₀.₉Zr₀.₁O₀.₉₄N₀.₄ on GaN", "family": "amorphous insulators on GaN and silicon carbide", "design": {"channel": "GaN", "host": "La", "guest": "Zr", "share": 0.1, "nitrogen": 0.3}, "what": "one periodic stack of amorphous La₀.₉Zr₀.₁O₀.₉₄N₀.₄ and GaN(0001), with two interfaces", "formula": "Ga120La37Zr4H18N139O44", "method": "Quenched from the melt with the learned potential PET-MAD, and partly relaxed in r²SCAN with the channel's inner planes held. The barriers use this stack's line-up, HSE06 edges for the channel, and dielectric-dependent PBE0 edges for the vibrating glass. The channel is two mirrored halves, whose backs are capped with hydrogen and face each other across a gap.", "check_against_measurements": {"summary": "Barriers for holes were compared with 18 photoemission values from three groups, mostly of simple oxides on GaN. A change of insulator within one group's values was 0.63 eV off, against 1.03 eV for predicting no change, but among the metal oxides alone it was hardly better than predicting no change. Barriers for electrons failed the same check (1.6 eV off, no better than no change), and oxynitrides, the interface's own dipole and the other properties are unchecked.", "properties": {"barrier for holes": {"bar": "missed, with an error in a change of 0.63 eV, where 0.5 was allowed and predicting no change gives 1.03", "least_change_taken_as_resolved": "0.65 eV"}}, "failed": {"barrier for electrons": "an error in a change of 1.63 eV, against a bar of 0.50 and 1.60 for predicting no change"}}, "known_limit": "Against 12 measured cases on GaN and SiC, ten of this method's conduction edges were within about 0.8 eV, as often high as low. MgO's was about 3 eV too low, and that of an oxide of Al and Ti 1.5 eV too high. So a change in the barrier for electrons between insulators was no better than predicting none.", "caveats": ["By our own rule, a cell is partly crystallised if its cations' strongest Bragg peak is over half a perfect crystal's. Glassy ones have 0.15 to 0.4 of it, and some lie between.", "The hybrid's gaps of these glasses can miss those of real films by about 2 eV either way. Silica's is 9.9 eV against a measured 8.9 (Afanas'ev and Stesmans, 2000), and MgO's barriers on GaN are 2.3 eV for holes and 0.1 for electrons, against a measured 1.2 and 2.8 (Supardan and colleagues, 2019)."], "against_photoemission": "This very pair wasn't compared. In the check's La₂O₃ on GaN, the barrier for holes is 0.97 eV below one group's measured value. Nitrogen moves the valence edge, and this design may miss by another amount.", "quench_ps": 13.8, "partly_crystallised": false, "strongest_bragg_peak_of_the_cations": 0.351, "barriers_ev": {"electrons": 0.292, "holes": -0.302}, "r2scan_gap_at_one_k_point_ev": 0.93, "largest_force_left_ev_angstrom": 0.321, "structure_from_learned_potential": {"lattice_angstrom": [[9.567, 5.524, 0.0], [-9.567, 5.524, 0.0], [0.0, 0.0, 49.205]], "sites_fractional": [["Ga", 0.9963, 0.5017, 0.5712], ["Ga", 0.1621, 0.8497, 0.5658], ["Ga", 0.0114, 0.995, 0.5692], ["Ga", 0.1793, 0.3261, 0.571], ["Ga", 0.3266, 0.6548, 0.5738], ["Ga", 0.3073, 0.1418, 0.5674], ["Ga", 0.5016, 0.4904, 0.5744], ["Ga", 0.6688, 0.8358, 0.5723], ["Ga", 0.4855, 0.9842, 0.5707], ["Ga", 0.6496, 0.3056, 0.5757], ["Ga", 0.8235, 0.6563, 0.5614], ["Ga", 0.848, 0.1651, 0.5739], ["N", 0.1643, 0.6733, 0.5592], ["N", 0.3363, 0.9973, 0.5534], ["N", 0.1588, 0.1613, 0.5533], ["N", 0.3396, 0.4982, 0.5581], ["N", 0.4953, 0.8226, 0.5586], ["N", 0.4888, 0.3164, 0.5598], ["N", 0.6596, 0.6628, 0.5577], ["N", 0.8397, 0.9954, 0.5585], ["N", 0.6666, 0.1524, 0.5597], ["N", 0.8195, 0.4846, 0.5587], ["N", 0.9869, 0.822, 0.5535], ["N", 0.0087, 0.3391, 0.5591], ["Ga", 0.1676, 0.6673, 0.5182], ["Ga", 0.3355, 0.0007, 0.5152], ["Ga", 0.1659, 0.1671, 0.5153], ["Ga", 0.3345, 0.5001, 0.5185], ["Ga", 0.4989, 0.8316, 0.5185], ["Ga", 0.4992, 0.3317, 0.5189], ["Ga", 0.6624, 0.6666, 0.5171], ["Ga", 0.8341, 0.9998, 0.5183], ["Ga", 0.6669, 0.1645, 0.5192], ["Ga", 0.8317, 0.495, 0.5172], ["Ga", 0.9995, 0.8339, 0.5147], ["Ga", 0.0014, 0.3331, 0.5187], ["N", 0.0, 0.5, 0.5044], ["N", 0.1667, 0.8333, 0.5044], ["N", 0.0, 0.0, 0.5044], ["N", 0.1667, 0.3333, 0.5044], ["N", 0.3333, 0.6667, 0.5044], ["N", 0.3333, 0.1667, 0.5044], ["N", 0.5, 0.5, 0.5044], ["N", 0.6667, 0.8333, 0.5044], ["N", 0.5, 0.0, 0.5044], ["N", 0.6667, 0.3333, 0.5044], ["N", 0.8333, 0.6667, 0.5044], ["N", 0.8333, 0.1667, 0.5044], ["Ga", 0.0, 0.5, 0.4647], ["Ga", 0.1667, 0.8333, 0.4647], ["Ga", 0.0, 0.0, 0.4647], ["Ga", 0.1667, 0.3333, 0.4647], ["Ga", 0.3333, 0.6667, 0.4647], ["Ga", 0.3333, 0.1667, 0.4647], ["Ga", 0.5, 0.5, 0.4647], ["Ga", 0.6667, 0.8333, 0.4647], ["Ga", 0.5, 0.0, 0.4647], ["Ga", 0.6667, 0.3333, 0.4647], ["Ga", 0.8333, 0.6667, 0.4647], ["Ga", 0.8333, 0.1667, 0.4647], ["N", 0.1667, 0.6667, 0.4516], ["N", 0.3333, 1.0, 0.4516], ["N", 0.1667, 0.1667, 0.4516], ["N", 0.3333, 0.5, 0.4516], ["N", 0.5, 0.8333, 0.4516], ["N", 0.5, 0.3333, 0.4516], ["N", 0.6667, 0.6667, 0.4516], ["N", 0.8333, 1.0, 0.4516], ["N", 0.6667, 0.1667, 0.4516], ["N", 0.8333, 0.5, 0.4516], ["N", 0.0, 0.8333, 0.4516], ["N", 1.0, 0.3333, 0.4516], ["Ga", 0.1667, 0.6667, 0.4119], ["Ga", 0.3333, 1.0, 0.4119], ["Ga", 0.1667, 0.1667, 0.4119], ["Ga", 0.3333, 0.5, 0.4119], ["Ga", 0.5, 0.8333, 0.4119], ["Ga", 0.5, 0.3333, 0.4119], ["Ga", 0.6667, 0.6667, 0.4119], ["Ga", 0.8333, 1.0, 0.4119], ["Ga", 0.6667, 0.1667, 0.4119], ["Ga", 0.8333, 0.5, 0.4119], ["Ga", 0.0, 0.8333, 0.4119], ["Ga", 1.0, 0.3333, 0.4119], ["N", 0.0, 0.5, 0.3989], ["N", 0.1667, 0.8333, 0.3989], ["N", 0.0, 0.0, 0.3989], ["N", 0.1667, 0.3333, 0.3989], ["N", 0.3333, 0.6667, 0.3989], ["N", 0.3333, 0.1667, 0.3989], ["N", 0.5, 0.5, 0.3989], ["N", 0.6667, 0.8333, 0.3989], ["N", 0.5, 0.0, 0.3989], ["N", 0.6667, 0.3333, 0.3989], ["N", 0.8333, 0.6667, 0.3989], ["N", 0.8333, 0.1667, 0.3989], ["Ga", 0.0, 0.5, 0.3591], ["Ga", 0.1667, 0.8333, 0.3591], ["Ga", 0.0, 0.0, 0.3591], ["Ga", 0.1667, 0.3333, 0.3591], ["Ga", 0.3333, 0.6667, 0.3591], ["Ga", 0.3333, 0.1667, 0.3591], ["Ga", 0.5, 0.5, 0.3591], ["Ga", 0.6667, 0.8333, 0.3591], ["Ga", 0.5, 0.0, 0.3591], ["Ga", 0.6667, 0.3333, 0.3591], ["Ga", 0.8333, 0.6667, 0.3591], ["Ga", 0.8333, 0.1667, 0.3591], ["N", 0.1667, 0.6667, 0.3461], ["N", 0.3333, 1.0, 0.3461], ["N", 0.1667, 0.1667, 0.3461], ["N", 0.3333, 0.5, 0.3461], ["N", 0.5, 0.8333, 0.3461], ["N", 0.5, 0.3333, 0.3461], ["N", 0.6667, 0.6667, 0.3461], ["N", 0.8333, 1.0, 0.3461], ["N", 0.6667, 0.1667, 0.3461], ["N", 0.8333, 0.5, 0.3461], ["N", 0.0, 0.8333, 0.3461], ["N", 1.0, 0.3333, 0.3461], ["H", 0.3333, 1.0, 0.3253], ["H", 0.1667, 0.1667, 0.3253], ["H", 0.3333, 0.5, 0.3253], ["H", 0.5, 0.8333, 0.3253], ["H", 0.6667, 0.6667, 0.3253], ["H", 0.6667, 0.1667, 0.3253], ["H", 0.8333, 0.5, 0.3253], ["H", 0.0, 0.8333, 0.3253], ["H", 1.0, 0.3333, 0.3253], ["Ga", 0.0059, 0.5239, 0.9994], ["Ga", 0.1518, 0.8091, 0.9983], ["Ga", 0.0234, 0.0111, 0.0003], ["Ga", 0.166, 0.343, 0.0011], ["Ga", 0.3411, 0.6686, 0.0003], ["Ga", 0.3083, 0.1554, 0.9976], ["Ga", 0.5057, 0.4973, 0.9994], ["Ga", 0.6667, 0.8323, 0.0001], ["Ga", 0.4984, 0.0008, 0.0067], ["Ga", 0.6692, 0.3321, 0.9976], ["Ga", 0.8366, 0.6846, 0.0015], ["Ga", 0.838, 0.1666, 0.9994], ["N", 0.1779, 0.6665, 0.0156], ["N", 0.3241, 0.9926, 0.0094], ["N", 0.1693, 0.1814, 0.0159], ["N", 0.341, 0.5025, 0.0129], ["N", 0.5034, 0.8371, 0.0139], ["N", 0.4931, 0.3196, 0.01], ["N", 0.6636, 0.6669, 0.0143], ["N", 0.8427, 0.9992, 0.0117], ["N", 0.6687, 0.167, 0.0126], ["N", 0.8301, 0.5069, 0.0117], ["N", 0.0085, 0.8397, 0.0146], ["N", 0.9957, 0.3439, 0.0118], ["Ga", 0.168, 0.6664, 0.0538], ["Ga", 0.3295, 0.9988, 0.0526], ["Ga", 0.1669, 0.1685, 0.0541], ["Ga", 0.3346, 0.5001, 0.0526], ["Ga", 0.5002, 0.8315, 0.0537], ["Ga", 0.4987, 0.3313, 0.0513], ["Ga", 0.666, 0.6663, 0.0532], ["Ga", 0.8352, 0.9995, 0.052], ["Ga", 0.6692, 0.1689, 0.0532], ["Ga", 0.8332, 0.501, 0.0521], ["Ga", 0.001, 0.8342, 0.0534], ["Ga", 0.9999, 0.3354, 0.0521], ["N", 0.0, 0.5, 0.0658], ["N", 0.1667, 0.8333, 0.0658], ["N", 0.0, 0.0, 0.0658], ["N", 0.1667, 0.3333, 0.0658], ["N", 0.3333, 0.6667, 0.0658], ["N", 0.3333, 0.1667, 0.0658], ["N", 0.5, 0.5, 0.0658], ["N", 0.6667, 0.8333, 0.0658], ["N", 0.5, 0.0, 0.0658], ["N", 0.6667, 0.3333, 0.0658], ["N", 0.8333, 0.6667, 0.0658], ["N", 0.8333, 0.1667, 0.0658], ["Ga", 0.0, 0.5, 0.1056], ["Ga", 0.1667, 0.8333, 0.1056], ["Ga", 0.0, 0.0, 0.1056], ["Ga", 0.1667, 0.3333, 0.1056], ["Ga", 0.3333, 0.6667, 0.1056], ["Ga", 0.3333, 0.1667, 0.1056], ["Ga", 0.5, 0.5, 0.1056], ["Ga", 0.6667, 0.8333, 0.1056], ["Ga", 0.5, 0.0, 0.1056], ["Ga", 0.6667, 0.3333, 0.1056], ["Ga", 0.8333, 0.6667, 0.1056], ["Ga", 0.8333, 0.1667, 0.1056], ["N", 0.1667, 0.6667, 0.1186], ["N", 0.3333, 1.0, 0.1186], ["N", 0.1667, 0.1667, 0.1186], ["N", 0.3333, 0.5, 0.1186], ["N", 0.5, 0.8333, 0.1186], ["N", 0.5, 0.3333, 0.1186], ["N", 0.6667, 0.6667, 0.1186], ["N", 0.8333, 1.0, 0.1186], ["N", 0.6667, 0.1667, 0.1186], ["N", 0.8333, 0.5, 0.1186], ["N", 0.0, 0.8333, 0.1186], ["N", 1.0, 0.3333, 0.1186], ["Ga", 0.1667, 0.6667, 0.1583], ["Ga", 0.3333, 1.0, 0.1583], ["Ga", 0.1667, 0.1667, 0.1583], ["Ga", 0.3333, 0.5, 0.1583], ["Ga", 0.5, 0.8333, 0.1583], ["Ga", 0.5, 0.3333, 0.1583], ["Ga", 0.6667, 0.6667, 0.1583], ["Ga", 0.8333, 1.0, 0.1583], ["Ga", 0.6667, 0.1667, 0.1583], ["Ga", 0.8333, 0.5, 0.1583], ["Ga", 0.0, 0.8333, 0.1583], ["Ga", 1.0, 0.3333, 0.1583], ["N", 0.0, 0.5, 0.1714], ["N", 0.1667, 0.8333, 0.1714], ["N", 0.0, 0.0, 0.1714], ["N", 0.1667, 0.3333, 0.1714], ["N", 0.3333, 0.6667, 0.1714], ["N", 0.3333, 0.1667, 0.1714], ["N", 0.5, 0.5, 0.1714], ["N", 0.6667, 0.8333, 0.1714], ["N", 0.5, 0.0, 0.1714], ["N", 0.6667, 0.3333, 0.1714], ["N", 0.8333, 0.6667, 0.1714], ["N", 0.8333, 0.1667, 0.1714], ["Ga", 0.0, 0.5, 0.2111], ["Ga", 0.1667, 0.8333, 0.2111], ["Ga", 0.0, 0.0, 0.2111], ["Ga", 0.1667, 0.3333, 0.2111], ["Ga", 0.3333, 0.6667, 0.2111], ["Ga", 0.3333, 0.1667, 0.2111], ["Ga", 0.5, 0.5, 0.2111], ["Ga", 0.6667, 0.8333, 0.2111], ["Ga", 0.5, 0.0, 0.2111], ["Ga", 0.6667, 0.3333, 0.2111], ["Ga", 0.8333, 0.6667, 0.2111], ["Ga", 0.8333, 0.1667, 0.2111], ["N", 0.1667, 0.6667, 0.2241], ["N", 0.3333, 1.0, 0.2241], ["N", 0.1667, 0.1667, 0.2241], ["N", 0.3333, 0.5, 0.2241], ["N", 0.5, 0.8333, 0.2241], ["N", 0.5, 0.3333, 0.2241], ["N", 0.6667, 0.6667, 0.2241], ["N", 0.8333, 1.0, 0.2241], ["N", 0.6667, 0.1667, 0.2241], ["N", 0.8333, 0.5, 0.2241], ["N", 0.0, 0.8333, 0.2241], ["N", 1.0, 0.3333, 0.2241], ["H", 0.3333, 1.0, 0.2449], ["H", 0.1667, 0.1667, 0.2449], ["H", 0.3333, 0.5, 0.2449], ["H", 0.5, 0.8333, 0.2449], ["H", 0.6667, 0.6667, 0.2449], ["H", 0.6667, 0.1667, 0.2449], ["H", 0.8333, 0.5, 0.2449], ["H", 0.0, 0.8333, 0.2449], ["H", 1.0, 0.3333, 0.2449], ["O", 0.5794, 0.2505, 0.8011], ["N", 0.1438, 0.067, 0.9662], ["La", 0.787, 0.5531, 0.941], ["La", 0.5526, 0.8798, 0.8078], ["La", 0.317, 0.3883, 0.7633], ["O", 0.8445, 0.7448, 0.9658], ["O", 0.9878, 0.5331, 0.6088], ["La", 0.2467, 0.5438, 0.6974], ["O", 0.4253, 0.95, 0.6076], ["O", 0.8321, 0.1349, 0.9629], ["O", 0.0973, 0.9355, 0.8187], ["O", 0.6075, 0.4645, 0.9063], ["O", 0.4838, 0.6212, 0.6795], ["O", 0.7241, 0.6859, 0.7161], ["O", 0.0838, 0.6951, 0.7727], ["O", 0.8187, 0.6782, 0.8537], ["La", 0.3302, 0.798, 0.7476], ["N", 0.0127, 0.1616, 0.9139], ["O", 0.3579, 0.669, 0.9627], ["N", 0.0149, 0.7625, 0.6514], ["La", 0.6387, 0.857, 0.6963], ["N", 0.5528, 0.4417, 0.7535], ["N", 0.9422, 0.4529, 0.9088], ["La", 0.6706, 0.7001, 0.7605], ["O", 0.6755, 0.8796, 0.906], ["O", 0.7478, 0.3315, 0.7475], ["N", 0.2713, 0.1624, 0.7798], ["La", 0.9989, 0.6499, 0.8822], ["O", 0.2752, 0.4403, 0.9134], ["O", 0.0938, 0.3409, 0.7861], ["La", 0.0046, 0.9661, 0.6381], ["La", 0.1075, 0.9326, 0.7666], ["La", 0.4579, 0.157, 0.7509], ["La", 0.6569, 0.0731, 0.6272], ["La", 0.9722, 0.6798, 0.8151], ["La", 0.0515, 0.154, 0.8144], ["La", 0.2225, 0.5319, 0.8155], ["N", 0.774, 0.081, 0.7982], ["N", 0.069, 0.6751, 0.9668], ["O", 0.8706, 0.4356, 0.7998], ["O", 0.9097, 0.2005, 0.7286], ["O", 0.0086, 0.5304, 0.7102], ["O", 0.218, 0.1076, 0.6629], ["Zr", 0.6934, 0.4164, 0.7788], ["La", 0.785, 0.2245, 0.9272], ["O", 0.391, 0.9436, 0.7878], ["N", 0.9576, 0.8184, 0.9083], ["La", 0.0848, 0.3395, 0.879], ["O", 0.6395, 0.0544, 0.6759], ["O", 0.6432, 0.8236, 0.9632], ["O", 0.3089, 0.1642, 0.9149], ["La", 0.1527, 0.5536, 0.9391], ["Zr", 0.8047, 0.0538, 0.758], ["La", 0.0808, 0.1647, 0.698], ["La", 0.1658, 0.9077, 0.9325], ["O", 0.0873, 0.3372, 0.6735], ["N", 0.5549, 0.4991, 0.6122], ["N", 0.5204, 0.216, 0.7049], ["La", 0.5066, 0.6349, 0.9348], ["N", 0.2149, 0.3591, 0.8388], ["La", 0.3592, 0.0944, 0.8209], ["Zr", 0.4928, 0.267, 0.8953], ["O", 0.4767, 0.28, 0.856], ["O", 0.7406, 0.6046, 0.7981], ["La", 0.9359, 0.6881, 0.6946], ["O", 0.2929, 0.3622, 0.7159], ["O", 0.4689, 0.6249, 0.7984], ["N", 0.1536, 0.9779, 0.5959], ["O", 0.5469, 0.504, 0.9627], ["O", 0.5332, 0.0151, 0.8427], ["La", 0.8416, 0.8924, 0.8746], ["O", 0.669, 0.8502, 0.6102], ["N", 0.2229, 0.2914, 0.6071], ["O", 0.7144, 0.3344, 0.9607], ["La", 0.1882, 0.7634, 0.6209], ["N", 0.2586, 0.9613, 0.7293], ["La", 0.077, 0.3709, 0.6263], ["La", 0.4947, 0.653, 0.6308], ["O", 0.7519, 0.4796, 0.6769], ["O", 0.9091, 0.1514, 0.8524], ["La", 0.8602, 0.9464, 0.9443], ["La", 0.3599, 0.0073, 0.6859], ["La", 0.4942, 0.9025, 0.8845], ["O", 0.8914, 0.9607, 0.6795], ["O", 0.2526, 0.7793, 0.9041], ["La", 0.3832, 0.2484, 0.6252], ["O", 0.5694, 0.1324, 0.9008], ["N", 0.6358, 0.2794, 0.6145], ["O", 0.8972, 0.9385, 0.7626], ["O", 0.6, 0.7721, 0.8506], ["La", 0.7585, 0.2803, 0.6987], ["La", 0.5426, 0.4516, 0.7026], ["La", 0.5844, 0.5659, 0.8385], ["O", 0.0812, 0.5822, 0.8443], ["La", 0.7603, 0.2286, 0.8289], ["O", 0.1608, 0.3611, 0.964], ["La", 0.9984, 0.4481, 0.7553], ["La", 0.7734, 0.5082, 0.6282], ["N", 0.6152, 0.8887, 0.7481], ["Zr", 0.1893, 0.2451, 0.9351], ["N", 0.2872, 0.6205, 0.6124], ["O", 0.3785, 0.7987, 0.7006], ["O", 0.2476, 0.5581, 0.7458], ["N", 0.8811, 0.1685, 0.6115]]}, "structure_after_r2scan": {"lattice_angstrom": [[9.567, 5.524, 0.0], [-9.567, 5.524, 0.0], [0.0, 0.0, 49.205]], "sites_fractional": [["Ga", 0.9979, 0.5093, 0.571], ["Ga", 0.1648, 0.8521, 0.5656], ["Ga", 0.0149, 0.9996, 0.5686], ["Ga", 0.1807, 0.3298, 0.5711], ["Ga", 0.3257, 0.6602, 0.5736], ["Ga", 0.3094, 0.1437, 0.5682], ["Ga", 0.5027, 0.4992, 0.5744], ["Ga", 0.6729, 0.8431, 0.5718], ["Ga", 0.4892, 0.9888, 0.571], ["Ga", 0.6536, 0.3148, 0.5757], ["Ga", 0.8253, 0.6605, 0.5606], ["Ga", 0.8508, 0.1715, 0.574], ["N", 0.1656, 0.6768, 0.5581], ["N", 0.3396, 0.0007, 0.5535], ["N", 0.1631, 0.1664, 0.5533], ["N", 0.3397, 0.5029, 0.558], ["N", 0.4977, 0.8271, 0.5584], ["N", 0.4896, 0.3222, 0.5603], ["N", 0.6623, 0.6687, 0.5574], ["N", 0.844, 0.0022, 0.5582], ["N", 0.6683, 0.1579, 0.56], ["N", 0.8211, 0.4892, 0.5579], ["N", 0.9896, 0.8257, 0.5535], ["N", 0.0113, 0.3454, 0.5591], ["Ga", 0.1678, 0.6677, 0.5181], ["Ga", 0.336, 0.0014, 0.5154], ["Ga", 0.1666, 0.1678, 0.5155], ["Ga", 0.3343, 0.5005, 0.5187], ["Ga", 0.4988, 0.8322, 0.5186], ["Ga", 0.4987, 0.332, 0.5193], ["Ga", 0.662, 0.6671, 0.5171], ["Ga", 0.8348, 0.001, 0.5184], ["Ga", 0.667, 0.165, 0.5195], ["Ga", 0.8316, 0.495, 0.5171], ["Ga", 0.0, 0.8344, 0.5147], ["Ga", 0.0021, 0.3342, 0.5189], ["N", 0.0, 0.5, 0.5044], ["N", 0.1667, 0.8333, 0.5044], ["N", 0.0, 0.0, 0.5044], ["N", 0.1667, 0.3333, 0.5044], ["N", 0.3333, 0.6667, 0.5044], ["N", 0.3333, 0.1667, 0.5044], ["N", 0.5, 0.5, 0.5044], ["N", 0.6667, 0.8333, 0.5044], ["N", 0.5, 0.0, 0.5044], ["N", 0.6667, 0.3333, 0.5044], ["N", 0.8333, 0.6667, 0.5044], ["N", 0.8333, 0.1667, 0.5044], ["Ga", 0.0, 0.5, 0.4647], ["Ga", 0.1667, 0.8333, 0.4647], ["Ga", 0.0, 0.0, 0.4647], ["Ga", 0.1667, 0.3333, 0.4647], ["Ga", 0.3333, 0.6667, 0.4647], ["Ga", 0.3333, 0.1667, 0.4647], ["Ga", 0.5, 0.5, 0.4647], ["Ga", 0.6667, 0.8333, 0.4647], ["Ga", 0.5, 0.0, 0.4647], ["Ga", 0.6667, 0.3333, 0.4647], ["Ga", 0.8333, 0.6667, 0.4647], ["Ga", 0.8333, 0.1667, 0.4647], ["N", 0.1667, 0.6667, 0.4516], ["N", 0.3333, 1.0, 0.4516], ["N", 0.1667, 0.1667, 0.4516], ["N", 0.3333, 0.5, 0.4516], ["N", 0.5, 0.8333, 0.4516], ["N", 0.5, 0.3333, 0.4516], ["N", 0.6667, 0.6667, 0.4516], ["N", 0.8333, 1.0, 0.4516], ["N", 0.6667, 0.1667, 0.4516], ["N", 0.8333, 0.5, 0.4516], ["N", 0.0, 0.8333, 0.4516], ["N", 1.0, 0.3333, 0.4516], ["Ga", 0.1667, 0.6667, 0.4119], ["Ga", 0.3333, 1.0, 0.4119], ["Ga", 0.1667, 0.1667, 0.4119], ["Ga", 0.3333, 0.5, 0.4119], ["Ga", 0.5, 0.8333, 0.4119], ["Ga", 0.5, 0.3333, 0.4119], ["Ga", 0.6667, 0.6667, 0.4119], ["Ga", 0.8333, 1.0, 0.4119], ["Ga", 0.6667, 0.1667, 0.4119], ["Ga", 0.8333, 0.5, 0.4119], ["Ga", 0.0, 0.8333, 0.4119], ["Ga", 1.0, 0.3333, 0.4119], ["N", 0.0, 0.5, 0.3989], ["N", 0.1667, 0.8333, 0.3989], ["N", 0.0, 0.0, 0.3989], ["N", 0.1667, 0.3333, 0.3989], ["N", 0.3333, 0.6667, 0.3989], ["N", 0.3333, 0.1667, 0.3989], ["N", 0.5, 0.5, 0.3989], ["N", 0.6667, 0.8333, 0.3989], ["N", 0.5, 0.0, 0.3989], ["N", 0.6667, 0.3333, 0.3989], ["N", 0.8333, 0.6667, 0.3989], ["N", 0.8333, 0.1667, 0.3989], ["Ga", 0.0, 0.5, 0.3591], ["Ga", 0.1667, 0.8333, 0.3591], ["Ga", 0.0, 0.0, 0.3591], ["Ga", 0.1667, 0.3333, 0.3591], ["Ga", 0.3333, 0.6667, 0.3591], ["Ga", 0.3333, 0.1667, 0.3591], ["Ga", 0.5, 0.5, 0.3591], ["Ga", 0.6667, 0.8333, 0.3591], ["Ga", 0.5, 0.0, 0.3591], ["Ga", 0.6667, 0.3333, 0.3591], ["Ga", 0.8333, 0.6667, 0.3591], ["Ga", 0.8333, 0.1667, 0.3591], ["N", 0.1667, 0.6667, 0.3461], ["N", 0.3333, 1.0, 0.3461], ["N", 0.1667, 0.1667, 0.3461], ["N", 0.3333, 0.5, 0.3461], ["N", 0.5, 0.8333, 0.3461], ["N", 0.5, 0.3333, 0.3461], ["N", 0.6667, 0.6667, 0.3461], ["N", 0.8333, 1.0, 0.3461], ["N", 0.6667, 0.1667, 0.3461], ["N", 0.8333, 0.5, 0.3461], ["N", 0.0, 0.8333, 0.3461], ["N", 1.0, 0.3333, 0.3461], ["H", 0.3333, 1.0, 0.3253], ["H", 0.1667, 0.1667, 0.3253], ["H", 0.3333, 0.5, 0.3253], ["H", 0.5, 0.8333, 0.3253], ["H", 0.6667, 0.6667, 0.3253], ["H", 0.6667, 0.1667, 0.3253], ["H", 0.8333, 0.5, 0.3253], ["H", 0.0, 0.8333, 0.3253], ["H", 1.0, 0.3333, 0.3253], ["Ga", 0.007, 0.5211, 0.9991], ["Ga", 0.1498, 0.8052, 0.998], ["Ga", 0.0258, 0.0136, 0.001], ["Ga", 0.1636, 0.3433, 0.0009], ["Ga", 0.3436, 0.668, 0.0013], ["Ga", 0.3112, 0.1585, 0.9971], ["Ga", 0.4914, 0.4854, 0.0004], ["Ga", 0.6677, 0.8339, 0.9988], ["Ga", 0.4987, 1.0, 0.0062], ["Ga", 0.6736, 0.3323, 0.9967], ["Ga", 0.8286, 0.6763, 0.0], ["Ga", 0.8388, 0.1654, 0.9982], ["N", 0.1784, 0.6657, 0.0157], ["N", 0.3233, 0.9912, 0.009], ["N", 0.1715, 0.1834, 0.0161], ["N", 0.3351, 0.4996, 0.0144], ["N", 0.5065, 0.8385, 0.0141], ["N", 0.4968, 0.3169, 0.0109], ["N", 0.6564, 0.6617, 0.013], ["N", 0.8433, 0.999, 0.0117], ["N", 0.6702, 0.1656, 0.0119], ["N", 0.8313, 0.5064, 0.0118], ["N", 0.0024, 0.8351, 0.0132], ["N", 0.9936, 0.3414, 0.012], ["Ga", 0.168, 0.6662, 0.0538], ["Ga", 0.3295, 0.9987, 0.0522], ["Ga", 0.1673, 0.1692, 0.0541], ["Ga", 0.3335, 0.4997, 0.0531], ["Ga", 0.5007, 0.8319, 0.0536], ["Ga", 0.4996, 0.3306, 0.0514], ["Ga", 0.6651, 0.6659, 0.0524], ["Ga", 0.835, 0.9996, 0.0519], ["Ga", 0.6695, 0.1691, 0.0526], ["Ga", 0.8331, 0.501, 0.0519], ["Ga", 0.0, 0.8334, 0.0527], ["Ga", 0.9994, 0.3352, 0.052], ["N", 0.0, 0.5, 0.0658], ["N", 0.1667, 0.8333, 0.0658], ["N", 0.0, 0.0, 0.0658], ["N", 0.1667, 0.3333, 0.0658], ["N", 0.3333, 0.6667, 0.0658], ["N", 0.3333, 0.1667, 0.0658], ["N", 0.5, 0.5, 0.0658], ["N", 0.6667, 0.8333, 0.0658], ["N", 0.5, 0.0, 0.0658], ["N", 0.6667, 0.3333, 0.0658], ["N", 0.8333, 0.6667, 0.0658], ["N", 0.8333, 0.1667, 0.0658], ["Ga", 0.0, 0.5, 0.1056], ["Ga", 0.1667, 0.8333, 0.1056], ["Ga", 0.0, 0.0, 0.1056], ["Ga", 0.1667, 0.3333, 0.1056], ["Ga", 0.3333, 0.6667, 0.1056], ["Ga", 0.3333, 0.1667, 0.1056], ["Ga", 0.5, 0.5, 0.1056], ["Ga", 0.6667, 0.8333, 0.1056], ["Ga", 0.5, 0.0, 0.1056], ["Ga", 0.6667, 0.3333, 0.1056], ["Ga", 0.8333, 0.6667, 0.1056], ["Ga", 0.8333, 0.1667, 0.1056], ["N", 0.1667, 0.6667, 0.1186], ["N", 0.3333, 1.0, 0.1186], ["N", 0.1667, 0.1667, 0.1186], ["N", 0.3333, 0.5, 0.1186], ["N", 0.5, 0.8333, 0.1186], ["N", 0.5, 0.3333, 0.1186], ["N", 0.6667, 0.6667, 0.1186], ["N", 0.8333, 1.0, 0.1186], ["N", 0.6667, 0.1667, 0.1186], ["N", 0.8333, 0.5, 0.1186], ["N", 0.0, 0.8333, 0.1186], ["N", 1.0, 0.3333, 0.1186], ["Ga", 0.1667, 0.6667, 0.1583], ["Ga", 0.3333, 1.0, 0.1583], ["Ga", 0.1667, 0.1667, 0.1583], ["Ga", 0.3333, 0.5, 0.1583], ["Ga", 0.5, 0.8333, 0.1583], ["Ga", 0.5, 0.3333, 0.1583], ["Ga", 0.6667, 0.6667, 0.1583], ["Ga", 0.8333, 1.0, 0.1583], ["Ga", 0.6667, 0.1667, 0.1583], ["Ga", 0.8333, 0.5, 0.1583], ["Ga", 0.0, 0.8333, 0.1583], ["Ga", 1.0, 0.3333, 0.1583], ["N", 0.0, 0.5, 0.1714], ["N", 0.1667, 0.8333, 0.1714], ["N", 0.0, 0.0, 0.1714], ["N", 0.1667, 0.3333, 0.1714], ["N", 0.3333, 0.6667, 0.1714], ["N", 0.3333, 0.1667, 0.1714], ["N", 0.5, 0.5, 0.1714], ["N", 0.6667, 0.8333, 0.1714], ["N", 0.5, 0.0, 0.1714], ["N", 0.6667, 0.3333, 0.1714], ["N", 0.8333, 0.6667, 0.1714], ["N", 0.8333, 0.1667, 0.1714], ["Ga", 0.0, 0.5, 0.2111], ["Ga", 0.1667, 0.8333, 0.2111], ["Ga", 0.0, 0.0, 0.2111], ["Ga", 0.1667, 0.3333, 0.2111], ["Ga", 0.3333, 0.6667, 0.2111], ["Ga", 0.3333, 0.1667, 0.2111], ["Ga", 0.5, 0.5, 0.2111], ["Ga", 0.6667, 0.8333, 0.2111], ["Ga", 0.5, 0.0, 0.2111], ["Ga", 0.6667, 0.3333, 0.2111], ["Ga", 0.8333, 0.6667, 0.2111], ["Ga", 0.8333, 0.1667, 0.2111], ["N", 0.1667, 0.6667, 0.2241], ["N", 0.3333, 1.0, 0.2241], ["N", 0.1667, 0.1667, 0.2241], ["N", 0.3333, 0.5, 0.2241], ["N", 0.5, 0.8333, 0.2241], ["N", 0.5, 0.3333, 0.2241], ["N", 0.6667, 0.6667, 0.2241], ["N", 0.8333, 1.0, 0.2241], ["N", 0.6667, 0.1667, 0.2241], ["N", 0.8333, 0.5, 0.2241], ["N", 0.0, 0.8333, 0.2241], ["N", 1.0, 0.3333, 0.2241], ["H", 0.3333, 1.0, 0.2449], ["H", 0.1667, 0.1667, 0.2449], ["H", 0.3333, 0.5, 0.2449], ["H", 0.5, 0.8333, 0.2449], ["H", 0.6667, 0.6667, 0.2449], ["H", 0.6667, 0.1667, 0.2449], ["H", 0.8333, 0.5, 0.2449], ["H", 0.0, 0.8333, 0.2449], ["H", 1.0, 0.3333, 0.2449], ["O", 0.597, 0.3095, 0.8029], ["N", 0.1476, 0.0724, 0.9666], ["La", 0.8421, 0.5563, 0.9395], ["La", 0.5613, 0.9357, 0.8055], ["La", 0.3391, 0.4467, 0.763], ["O", 0.8097, 0.7097, 0.9633], ["O", 0.9891, 0.5532, 0.6077], ["La", 0.2567, 0.5849, 0.6966], ["O", 0.435, 0.9617, 0.6078], ["O", 0.8471, 0.1369, 0.9619], ["O", 0.1168, 0.9994, 0.8219], ["O", 0.6374, 0.4926, 0.911], ["O", 0.4971, 0.6635, 0.6788], ["O", 0.74, 0.7358, 0.7152], ["O", 0.0989, 0.7516, 0.7722], ["O", 0.8306, 0.7476, 0.8526], ["La", 0.3517, 0.8518, 0.7458], ["N", 0.0475, 0.1817, 0.9123], ["O", 0.3804, 0.677, 0.9648], ["N", 0.0071, 0.7862, 0.6486], ["La", 0.6579, 0.902, 0.6956], ["N", 0.5735, 0.492, 0.7533], ["N", 0.9833, 0.4768, 0.907], ["La", 0.693, 0.7544, 0.7602], ["O", 0.737, 0.9553, 0.9012], ["O", 0.7685, 0.3786, 0.7493], ["N", 0.2867, 0.2163, 0.7799], ["La", 0.0484, 0.6927, 0.8832], ["O", 0.3071, 0.4598, 0.9151], ["O", 0.1235, 0.4115, 0.7869], ["La", 0.0159, 0.005, 0.637], ["La", 0.1301, 0.9863, 0.7655], ["La", 0.4792, 0.2123, 0.7517], ["La", 0.6641, 0.1008, 0.6279], ["La", 0.9908, 0.7422, 0.8159], ["La", 0.0786, 0.2128, 0.8119], ["La", 0.2678, 0.599, 0.8186], ["N", 0.7891, 0.1353, 0.7979], ["N", 0.0684, 0.6689, 0.9672], ["O", 0.888, 0.4933, 0.802], ["O", 0.9296, 0.2493, 0.7276], ["O", 0.0214, 0.5767, 0.7099], ["O", 0.227, 0.1413, 0.6635], ["Zr", 0.7145, 0.4694, 0.7798], ["La", 0.8232, 0.2281, 0.9238], ["O", 0.4057, 0.0024, 0.787], ["N", 0.0165, 0.8638, 0.9097], ["La", 0.1307, 0.3733, 0.8792], ["O", 0.6652, 0.1041, 0.6763], ["O", 0.6626, 0.8391, 0.9617], ["O", 0.3422, 0.192, 0.9181], ["La", 0.1915, 0.5823, 0.9385], ["Zr", 0.8223, 0.1083, 0.7574], ["La", 0.0964, 0.2042, 0.6985], ["La", 0.2206, 0.9514, 0.9327], ["O", 0.1008, 0.3753, 0.6727], ["N", 0.5533, 0.5201, 0.6124], ["N", 0.5399, 0.2652, 0.7053], ["La", 0.5398, 0.6238, 0.9384], ["N", 0.2535, 0.4124, 0.8374], ["La", 0.3761, 0.1504, 0.8221], ["Zr", 0.5232, 0.2979, 0.8979], ["O", 0.4926, 0.3138, 0.8597], ["O", 0.7606, 0.66, 0.7976], ["La", 0.9461, 0.7345, 0.6934], ["O", 0.308, 0.4084, 0.7156], ["O", 0.4974, 0.6814, 0.7939], ["N", 0.159, 0.9856, 0.5951], ["O", 0.4614, 0.4408, 0.964], ["O", 0.5639, 0.0679, 0.8423], ["La", 0.9267, 0.9751, 0.8754], ["O", 0.6809, 0.8685, 0.6091], ["N", 0.217, 0.2942, 0.6074], ["O", 0.7318, 0.3412, 0.9606], ["La", 0.1922, 0.7841, 0.6224], ["N", 0.2786, 0.0136, 0.7288], ["La", 0.0811, 0.3896, 0.6258], ["La", 0.5014, 0.6834, 0.6303], ["O", 0.7641, 0.5212, 0.6763], ["O", 0.9502, 0.1939, 0.8528], ["La", 0.8861, 0.952, 0.944], ["La", 0.3823, 0.0594, 0.6861], ["La", 0.5264, 0.9313, 0.8822], ["O", 0.9101, 0.9995, 0.679], ["O", 0.277, 0.8013, 0.9051], ["La", 0.3927, 0.2782, 0.6259], ["O", 0.6042, 0.1683, 0.9011], ["N", 0.6425, 0.3022, 0.6144], ["O", 0.9208, 0.9983, 0.7619], ["O", 0.5137, 0.7715, 0.8479], ["La", 0.7811, 0.3297, 0.6999], ["La", 0.5592, 0.4989, 0.7027], ["La", 0.6005, 0.6233, 0.8374], ["O", 0.1285, 0.6731, 0.8418], ["La", 0.7829, 0.279, 0.8296], ["O", 0.1563, 0.3687, 0.9641], ["La", 0.0221, 0.5102, 0.757], ["La", 0.7811, 0.5373, 0.6283], ["N", 0.6347, 0.9435, 0.7465], ["Zr", 0.2166, 0.2699, 0.937], ["N", 0.2863, 0.633, 0.6118], ["O", 0.39, 0.8438, 0.6988], ["O", 0.2663, 0.6133, 0.7438], ["N", 0.8842, 0.1841, 0.6116]]}, "definitions": "The barrier for holes is the channel's valence edge less the insulator's, and that for electrons is the insulator's conduction edge less the channel's. By our own rule, the glass's valence edge passes over one filled level for every 20 anions, which in oxides usually puts it 0.2 to 0.7 eV under the highest, and with nitrogen can put it further. Its conduction edge passes over up to as many empty levels that are spread over fewer than ten atoms.", "run_times": ["r²SCAN and HSE06 on the channel's crystal (4 atoms): 11 s on 16 vCPUs (Intel Xeon).", "melt, quench and vibrations of the glass with PET-MAD, 6 runs (94 atoms): 855 to 1,667 s each on 4 vCPUs (AMD EPYC, Intel Xeon).", "r²SCAN relaxation of the glass in the DFT code, 6 runs (94 atoms): 215 to 1,135 s each on 16 vCPUs (AMD EPYC, Intel Xeon).", "levels of the glass in the DFT code, once with HSE06 and twice with dielectric-dependent PBE0, 6 runs (94 atoms): 375 to 855 s each on 16 vCPUs (AMD EPYC, Intel Xeon).", "melt and quench of the insulator on the channel with PET-MAD, 10 runs (272 atoms): 730 to 1,645 s each on 16 vCPUs (AMD EPYC, Intel Xeon).", "r²SCAN relaxation of the stack in the DFT code, 10 runs (362 atoms): 528 to 1,368 s each on 16 vCPUs (AMD EPYC)."]}